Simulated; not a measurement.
{"formula": "LaTi2Al20", "space_group": "Fd-3m", "property": "relaxed structure and ground state", "method": {"name": "AM05", "program": "VASP 6.6.1", "in_general": "The crystal is relaxed with density functional theory in VASP, a plane-wave PAW code, using AM05, a GGA functional, with spin. DFT starts from a learned potential's guess (PET-MAD or PET-OMat) where that lies near the starting structure, and from the starting structure too where the guess goes far. A few collinear magnetic orders are tried wherever a moment survives, and the relaxation keeps the starting symmetry unless such an order lowers it. All this is at 0 K, for perfectly ordered crystals, without zero-point energy, spin–orbit coupling, a Hubbard U or long-range dispersion forces. VASP gives the energies, forces and stresses, and our own optimiser moves the atoms and the cell, with the stress corrected for the finite cutoff."}, "structure": {"origin_choice": 2, "cell": {"a": 14.622}, "sites": [["La", "8a", 0.125, 0.125, 0.125], ["Ti", "16d", 0.5, 0.5, 0.5], ["Al", "16c", 0, 0, 0], ["Al", "48f", 0.487, 0.125, 0.125], ["Al", "96g", 0.0589, 0.0589, 0.3256]], "relaxed_in": "AM05", "starting_structure": "a measured one from the Crystallography Open Database", "before_relaxation": {"space_group": "Fd-3m", "origin_choice": 2, "cell": {"a": 14.771}, "sites": [["La", "8a", 0.125, 0.125, 0.125], ["Ti", "16d", 0.5, 0.5, 0.5], ["Al", "16c", 0, 0, 0], ["Al", "48f", 0.4871, 0.125, 0.125], ["Al", "96g", 0.0591, 0.0591, 0.3256]]}}, "values": {"volume_Å3_per_atom": 16.99, "density_g_per_cm3": 3.29, "formation_energy_eV_per_atom": -0.245, "band_gap_eV": 0.0, "magnetic_order": "none"}, "measured": ["Measured at 298 K: a = 14.771 Å (Kangas et al., Journal of Solid State Chemistry, 2012; COD 1562862). The relaxed volume is 3.0% smaller. In the measured cell, the relaxed fractional coordinates put every atom within 0.01 Å of its measured place."], "notes_on_the_results": {"notes": ["Relaxed LaTi₂Al₂₀: space group Fd-3m, 46 atoms in the primitive cell, 16.99 Å³ per atom, 3.29 g/cm³", "Neighbours: La has 16 Al (4 at 3.17 and 12 at 3.24 Å). Ti has 12 Al (6 at 2.59 and 6 at 2.83 Å) [icosahedron]. Al1 has 12 Al at 3.13 Å and 2 La at 3.17 Å. Al2 has 2 Ti at 2.59 Å and 10 Al (2 at 2.73, 4 at 2.85 and 4 at 2.86 Å). Al3 has 10 Al at 2.73 to 3.13 Å, 1 Ti at 2.83 Å and 1 La at 3.24 Å.", "Formation energy: −0.245 eV per atom, from double hcp La (space group P6_3/mmc), ω-Ti (space group P6/mmm; AM05 puts this form 16 meV per atom lower than hcp Ti) and fcc Al (space group Fm-3m).", "Magnetism: no moments survive from a start with parallel spins.", "Band gap (AM05): none, so it is a metal. The density of states at the Fermi level, averaged over about 0.1 eV, is 0.34 per eV per atom."]}, "run_times": {"this_calculation": ["The learned potential PET-MAD, first guess at the structure, which DFT may not use (46 atoms): 7 s on 4 vCPUs (AMD EPYC).", "VASP, AM05 single point, 2 runs (46 atoms): 1.7 min (4×4×4 k-mesh) and 2.5 min (2×2×2 k-mesh, spin-polarised, light settings) on 32 vCPUs (Intel Xeon).", "The learned potential PET-OMat, finite-difference Hessian to precondition DFT's relaxation (46 atoms): 8 s on 4 vCPUs (Intel Xeon).", "VASP, AM05 relaxation (46 atoms, 3×3×3 k-mesh, 3 steps): 3.3 min on 32 vCPUs (AMD EPYC).", "VASP, AM05 single point with band energies (46 atoms, 4×4×4 k-mesh, bands at 22 k-points): 6.8 min on 32 vCPUs (Intel Xeon).", "Together these used 7.6 vCPU-hours."]}}